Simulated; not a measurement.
{"formula": "BaAgNpSe3", "space_group": "Cmcm", "property": "refractive index and optical absorption", "method": {"name": "r²SCAN+rVV10 by independent particles, moved to HSE06's gap, without excitons, local fields, phonons or spin–orbit coupling", "program": "dft", "known_error": "We have no test on magnets, and in our tests on 54 other crystals with direct gaps over 1.2 eV, it missed the refractive index measured below the gap by 3% on average."}, "notes": ["Spin–orbit coupling, which is left out, splits a partly filled f shell, and may change the gap and this spectrum markedly.", "The onsets share the error of HSE06's gap. We have no test on such magnets, and in our tests on four magnetic dioxides of actinides HSE06 missed the measured gap by 0.3 eV on average.", "Coordinates of k are in the reciprocal axes of the conventional cell.", "The remaining notes are on the crystal's structure and ground state.", "A partly filled 5f shell has several states in r²SCAN, and a calculation can end in one that is up to 0.1 eV per atom above the lowest, with another gap and another ranking of the magnetic orders.", "The ground state's moments on neptunium are the spins alone, without the orbital moments that spin–orbit coupling brings. The real moments on neptunium, and their order, may be quite different, or they may vanish.", "r²SCAN puts the filled 5f levels of neptunium too high and the empty ones too low, so the real gap may be much wider than r²SCAN's.", "With spin–orbit coupling a gap in r²SCAN+rVV10 is usually too narrow, so it needn't be nearer the real one than the gap without.", "r²SCAN+rVV10 can choose the wrong magnetic order, or give one to a crystal that really has none."], "caution": "Some of these results are doubtful; see the notes after them.", "structure": {"cell": {"a": 4.322, "b": 14.149, "c": 10.86}, "sites": [["Ag", "4c", 0, 0.4715, 0.25], ["Ba", "4c", 0, 0.7506, 0.25], ["Np", "4a", 0, 0, 0], ["Se", "4c", 0, 0.0816, 0.25], ["Se", "8f", 0, 0.3612, 0.0553]], "relaxed_in": "r²SCAN+rVV10", "starting_structure": "a calculated one from the Alexandria database"}, "values": {"refractive_index_at_long_wavelengths": 2.65, "electronic_permittivity": 7.0, "refractive_index_at_589_nm": 2.78, "refractive_index_at_589_nm_by_polarisation": {"along a": 2.69, "along b": 2.76, "along c": 2.93}, "birefringence_at_long_wavelengths": 0.263, "birefringence_at_589_nm": 0.236, "abbe_number": null, "onset_of_direct_absorption_at_1_per_μm_eV": 1.48, "onset_above_band_gap_eV": 0.34, "onset_of_direct_absorption_at_10_per_μm_eV": 2.56, "direct_absorption_at_589_nm_per_μm": 5.4, "efficiency_of_an_ideal_solar_cell_0.5_μm_thick_by_direct_absorption_percent": 23.3}, "ground_state": {"method": "r²SCAN+rVV10", "program": "dft", "energy_above_hull_meV_per_atom": 0, "magnetic_order": "ferromagnetic", "kind_of_order_is_decided_in_this_method": false}, "notes_on_the_results": {"notes": ["Every transition is moved up by 0.74 eV, which makes the least direct gap 1.33 eV, as in HSE06. The band gap in HSE06 is 1.13 eV, and without phonons nothing is absorbed between the two.", "The transition across r²SCAN+rVV10's least direct gap, at the zone-boundary point k = (0, 1, 0), is weak: its Kane energy 2|p|²/m is 0.10 eV, as a mean over polarisations (0.00 along a, 0.00 along b and 0.29 along c). The first transition at that point whose mean Kane energy is 1 eV or more lies 0.74 eV higher.", "Some polarisation reaches 1 per μm at 1.45 eV, and at 2.21 eV all of them do, a spread of 0.76 eV. By axis, it is first reached at 1.45 eV along a, 1.98 eV along b and 2.21 eV along c.", "Up to 8 eV, the mean ε₂, smoothed by 0.1 eV, has peaks of 2.1 at 2.5 eV and 9.7 at 5.3 eV.", "Light of 589 nm lies above the direct gap, so the index there is the real part of a complex one, which we haven't tested and which can change fast with the wavelength. The mean index rises by 0.0001 from 656 to 486 nm, for an Abbe number of 16177.0, which doesn't count, since the crystal absorbs at or near those wavelengths.", "Sunlight (AM1.5G) offers 43.2 mA/cm² above the band gap of 1.13 eV, of which a film 500 nm thick on a mirror, with no reflection at its front, absorbs 30.4 by direct transitions. With only the radiative loss of a perfect absorber with that gap, a film's efficiency would be 23.3%. That is as uncertain as the absorption near the edge.", "The shift exceeds the gap that it corrects, so the strength of the absorption near the edge is uncertain. Where that absorption is strong, the index is uncertain too, even at long wavelengths. In a magnet one shift for all transitions is crude, and those within an ion's own shell, which colour many such crystals, are missing. With Np, spin–orbit coupling could lower the edge by anything from almost nothing to about 1.2 eV, and no value from this spectrum is corrected for that. If p, d or f levels of Np form a band edge, spin–orbit coupling mixes them, which can brighten a weak or forbidden transition, though not one that parity forbids, and can shrink the spread between polarisations. r²SCAN+rVV10 misplaces the f levels of Np, so the transitions from or to them are unreliable.", "The remaining notes are on the crystal's structure and ground state.", "The magnetic order is undecided, since the lowest states are too close to rank with confidence.", "The gap depends on the order: in r²SCAN+rVV10 and on the same k-points, another state, with opposed spins and no net moment, has a gap that is 0.18 eV wider."]}, "run_times": {"this_property": ["HSE06 single point with band energies, 2 runs (12 atoms, 24 k-points, bands at 2 k-points, spin-polarised): 5.7 to 9.0 min each on 16 vCPUs (Intel Xeon).", "PBEsol+U single point, with its SCF unconverged (12 atoms, 10 k-points, spin-polarised): 1.9 min on 4 vCPUs (Intel Xeon).", "PBEsol+U single point, 2 runs (12 atoms, 10 k-points, spin-polarised): 15 s to 4.0 min each on 4 vCPUs (Intel Xeon).", "PBEsol+U search for the lowest filling of the orbitals (12 atoms, 10 k-points, spin-polarised, light settings): 3.3 min on 4 vCPUs (Intel Xeon).", "r²SCAN+rVV10 single point with independent-particle optics, 2 runs (12 atoms, 144 k-points, spin-polarised): 2.3 min (1 k-point for the optics, 53 empty bands) and 11 min (94 empty bands, k·p interpolation between the k-points) on 16 vCPUs (Intel Xeon).", "Together these used 8.0 vCPU-hours."]}}